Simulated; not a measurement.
{"formula": "CoFeS4", "space_group": "P2_1/c", "property": "magnetic moments under pressure", "method": {"name": "r²SCAN, from cells of slightly less and more volume with the shape and atoms relaxed, at 0 K", "program": "dft", "known_error": "In our tests of r²SCAN on three strongly magnetic metals, the net moment's fall with pressure was within 12% of the measured one in two of them, but three times too small in YFe₂, and in 29 crystals whose d ln m/d ln V was 1 or more, another meta-GGA found no magnetic order in half, and typically differed by a factor of two in the rest."}, "notes": ["The remaining notes are on the crystal's structure and ground state.", "Without a U, r²SCAN can turn an insulating sulfide or selenide with moments into a metal, as r²SCAN did GaV₄S₈ in our tests, though most such metals had no gap in HSE06 either.", "r²SCAN can give a metal moments that are too large, or that the real one lacks, and can choose the wrong order."], "structure": {"cell": {"a": 5.448, "b": 5.474, "c": 5.482, "beta": 90.3}, "sites": [["Co", "2a", 0, 0, 0], ["Fe", "2d", 0.5, 0, 0.5], ["S", "4e", 0.116, 0.1094, 0.6075], ["S", "4e", 0.3912, 0.6156, 0.6153]], "relaxed_in": "r²SCAN", "starting_structure": "a calculated one from the Materials Project"}, "values": {"log_moment_slope_with_log_volume": 1.83, "hydrostatic_bulk_modulus_GPa": 130}, "ground_state": {"method": "r²SCAN", "program": "dft", "energy_above_hull_meV_per_atom": 20, "magnetic_order": "ferromagnetic"}, "notes_on_the_results": {"notes": ["With 2% less and more volume (steps of 0.02 in ln V), and the shape and atoms relaxed, in the same magnetic order, the pressure changes by +2.72 and −2.47 GPa, which is a bulk modulus of 130 GPa. Each 1% of volume changes a by 0.33%, b by 0.34% and c by 0.34%, and the angles too.", "The integral of the spin density's size, which is 0.25 μB per atom, changes by −3.45% when squeezed and by +3.88% when stretched, so d ln m/d ln V is 1.83. The net moment doesn't change."]}, "run_times": {"this_property": ["r²SCAN relaxation in a fixed cell, 7 runs (12 atoms, 540 k-points, spin-polarised): from 21 s (1 step) to 49 s (3 steps) on 16 vCPUs (AMD EPYC), summing to 4.4 min."]}}